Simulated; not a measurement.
{"material": "amorphous Ge₁₉Te₆₉Se₁₂", "family": "selector and phase-change alloys", "design": {"base": "Te", "second": "Se", "second_percent": 12, "third": "Ge", "third_percent": 19, "fourth": null, "fourth_percent": 0}, "nominal_atomic_percent": {"Ge": 19.0, "Se": 12.0, "Te": 69.0}, "method": "A learned potential (a NEP) cooled 6 melts of about 100 atoms (starting temperature 1200 K) at 0.7 K/ps, under 0.3 GPa, and another, PET-MAD, annealed them. r²SCAN+rVV10 then relaxed each glass's atoms and volume at 0 K. The melts were cooled under a load, which was chosen to bring six trial glasses near their measured densities. So fast a quench leaves more disorder than a real glass has, and the composition may really crystallise or unmix. VASP then calculated the cells in r²SCAN+rVV10 at one k-point, without spin. A cell counts as relaxed if no force is over 0.15 eV/Å. A learned potential proposes how the ions follow a strain or a field, and directions in which it slides are pinned. That can leave one cell's modulus a fifth too high. The moduli are Voigt's averages, an upper bound. Neighbours are counted within 0.4 Å of the sum of their covalent radii but not across four-membered rings, and their means are over the atoms. The mean bond length averages each kind of bond's median. The formation energy is from the elements' crystals and molecules, whose runs had their own cutoff and k-meshes, with no correction. The electrons' responses are plain r²SCAN's. The spectrum is of independent electrons on a finer mesh, with the empty bands raised by HSE06's shift. Tauc's line is fitted where α is 100,000 to 400,000 per cm. The index is at 1550 nm, from that spectrum alone. The index leaves out the defects' absorption, below the Tauc gap or under 0.25 eV in r²SCAN. A nearly gapless cell's index can be a fifth from the others'.", "check_against_measurements": {"summary": "Against measurements on chalcogenide films and glasses, this method's mean error, and its root-mean-square error in a change, were: density 3% low and 4% (32 cases, and 1 with no value); Young's modulus 14% low and 20% (32 cases); index 7% high and 11% (18 cases); dielectric constant κ 4% high and 24% (8 cases, and 2 with no value); Tauc gap 22% low and 29% (27 cases). Over amorphous materials of all sorts, they were 1% high and 2% for 50 bond lengths, and 1% high and 13% for 53 coordination numbers. Between like materials the Tauc gap did no better than predicting no change. There were too few cases to judge dielectric constant κ. No formation energy or thermal conductivity was compared.", "properties": {"density": {"bar": "met", "least_change_taken_as_resolved": "10%"}, "Young's modulus": {"bar": "missed, with an error in a change of 20%, against a bar of 13% and 44% for predicting no change", "least_change_taken_as_resolved": "22%"}, "refractive index": {"bar": "missed, with an error in a change of 11%, against a bar of 3.5% and 22% for predicting no change", "least_change_taken_as_resolved": "13%"}, "mean bond length": {"bar": "missed, with an error in a change of 2.7% among films, against a bar of 2% and 22% for predicting no change", "least_change_taken_as_resolved": "4%"}, "mean coordination number": {"bar": "missed, with an error in a change of 13% (15% among films), against a bar of 10% and 69% for predicting no change", "least_change_taken_as_resolved": "17%"}}, "failed": {"Tauc gap, between like materials": "an error in a change of 29%, against a bar of 9% and 24% for predicting no change"}}, "remarks": ["Tauc's line is fitted to the cells' mean r²SCAN spectrum of independent electrons, raised by that much, where α is 100,000 to 400,000 cm⁻¹."], "density_g_per_cm3": {"mean": 5.311, "standard_error": 0.037, "cells": 6}, "youngs_modulus_gpa": {"mean": 19.112, "standard_error": 1.173, "cells": 6}, "refractive_index": {"mean": 4.165, "standard_error": 0.143, "cells": 4}, "tauc_gap_ev": {"mean": 0.679, "standard_error": 0.045, "cells": 4}, "mean_coordination": {"mean": 2.48, "standard_error": 0.019, "cells": 6}, "mean_bond_length_angstrom": {"mean": 2.665, "standard_error": 0.005, "cells": 6}, "formation_energy_ev_per_atom": {"mean": 0.036, "standard_error": 0.002, "cells": 6}, "reuss_lower_bound_on_youngs_modulus_gpa": 16.867, "neighbours": {"Ge": {"Ge": {"number": 0.105, "median_distance_angstrom": 2.5}, "Se": {"number": 1.175, "median_distance_angstrom": 2.392}, "Te": {"number": 2.57, "median_distance_angstrom": 2.632}}, "Se": {"Ge": {"number": 1.861, "median_distance_angstrom": 2.392}, "Te": {"number": 0.167, "median_distance_angstrom": 2.601}}, "Te": {"Ge": {"number": 0.708, "median_distance_angstrom": 2.632}, "Se": {"number": 0.029, "median_distance_angstrom": 2.601}, "Te": {"number": 1.444, "median_distance_angstrom": 2.827}}}, "spectrum": {"note": "Near and below the gap it includes the defect states that so fast a quench leaves.", "photon_energy_ev": [0.2, 0.7, 1.2, 1.7, 2.2, 2.7, 3.2, 3.7], "epsilon_2": [0.0, 3.869, 6.796, 12.774, 15.074, 14.78, 12.562, 10.028]}, "notes_on_the_results": {"remarks": ["Cell 1 gave no response to a field. Its gap in r²SCAN is under 0.25 eV, which is too narrow for a finite field.", "Cell 2 gave no response to a field. Its Born charges missed their sum rule by over 0.1 e an atom, as a stalled run's can, and it is left out.", "Cell 3 gave no response to a field. Its gap in r²SCAN is under 0.25 eV, which is too narrow for a finite field.", "Cell 4 gave no response to a field. Its ε∞ was very uneven or far too large, as a level in the gap can make it, and is left out.", "HSE06's highest filled and lowest empty levels at Γ, which may be a defect's, lie 0.32, 1.01, 0.42, 0.82 eV apart in the cells. It puts the six levels on each side of the gap 0.34 eV further apart, on average, than r²SCAN does.", "The cells' own indices are 4.173, 3.827, 4.151, 4.513, and those cells' mean density is 5.298 g/cm³.", "These cells' mean spectrum absorbs at the index's wavelength (α is about 30,000 cm⁻¹), so that figure is the real part."]}, "run_times": ["melt and quench on a learned NEP in LAMMPS, and an anneal on PET-MAD-S 1.6, 6 runs (100 atoms): 1,133 to 1,235 s each on 4 vCPUs (AMD EPYC).", "r²SCAN+rVV10 relaxation in VASP, 6 runs (100 atoms): 718 to 2,584 s each on 16 vCPUs (AMD EPYC, Intel Xeon).", "r²SCAN response to a field in VASP, with no result, 2 runs: 117 to 197 s each on 16 vCPUs (AMD EPYC).", "r²SCAN+rVV10 elastic constants in VASP, 6 runs (100 atoms): 1,131 to 1,617 s each on 16 vCPUs (AMD EPYC, Intel Xeon).", "HSE06 levels in VASP, 4 runs (100 atoms): 189 to 345 s each on 16 vCPUs (AMD EPYC, Intel Xeon).", "r²SCAN optical spectrum in VASP, 4 runs (100 atoms): 601 to 1,126 s each on 16 vCPUs (AMD EPYC).", "r²SCAN response to a field in VASP, 2 runs (100 atoms): 4,949 to 7,844 s each on 16 vCPUs (AMD EPYC).", "r²SCAN+rVV10 force constants in VASP (100 atoms): 817 s on 16 vCPUs (AMD EPYC)."]}